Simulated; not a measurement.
{"formula": "ScCo6Zn6", "space_group": "Immm", "property": "orbital make-up of the electronic states", "method": {"name": "r²SCAN, with Löwdin's projections of the states", "program": "our DFT code", "known_error": "In our tests on 61 crystals, our DFT code and VASP agreed within 0.05 eV on a centre and 1 point on a share nine times in ten, but another choice of orbitals often changes a share by 10 to 60% of itself, and typically moves a centre by 0.1 eV, or by 0.3 for an early metal's d and 0.7 for a metal's p."}, "notes": ["Our DFT code projects the states on free atoms' orbitals, made orthogonal by Löwdin's method, and our own script averages over energy, so counts and shares are approximate.", "A shell's centre is the mean energy of the middle 80% of its filled states, over all its element's atoms, and its marks are the means around their 10% and 90% points. Its count includes its share of the bonds, so a formally empty shell has one too.", "In our tests against measurement (in arXiv:1505.05245 and arXiv:2007.11150), r²SCAN put the d states of Zn and Cd 1.6 to 3.2 eV too high.", "Energies are from the Fermi level, and states are counted down to −12 eV, or −17 for Sc 3d and Zn 3d. A shell may have gaps between its marks, so its centre is a mean and needn't be a level. Weight in a distant band can pull a mark far out, and the centre too.", "Densities of states are of both spins, and are converged to about 5%, except beside narrow peaks and in dips. Those at the Fermi level are averaged over about 0.1 eV, so beside a steep edge they take in its tail.", "The rest of the states lies in shells that aren't named, such as most elements' outer s, or in no orbital, as between the atoms. Most metals' empty p shells aren't projected on, so their neighbours' counts and shares take in part of that weight.", "The d shell of Sc is wide enough to take in part of the neighbours' states, so its weight in the filled states and at the Fermi level can be too high.", "The remaining notes are on the crystal's structure and ground state.", "r²SCAN puts the magnetic metals Cr, Fe and Co too low in energy beside many of their compounds, so one that has been made can seem unstable, most of all where that element is among its competing phases.", "r²SCAN can give a metal moments that are too large, or that the real one lacks, and can choose the wrong order."], "values": {"filled_shells": {"Sc 3d": {"electrons_per_atom": 2.1, "centre_eV": -2.24, "lower_mark_eV": -5.9, "upper_mark_eV": -0.4}, "Co 3d": {"electrons_per_atom": 7.9, "centre_eV": -2.52, "lower_mark_eV": -4.4, "upper_mark_eV": -0.9}, "Zn 3d": {"electrons_per_atom": 10.0, "centre_eV": -7.5, "lower_mark_eV": -7.9, "upper_mark_eV": -7.0}}, "states_at_the_fermi_level_per_eV_per_atom": 0.33, "mean_states_per_eV_per_atom_in_ranges_from_the_fermi_level": {"−1.5 to 0 eV": 0.69, "−0.3 to 0 eV": 0.35, "0 to 0.3 eV": 0.44, "0 to 1.5 eV": 0.75}, "shares_at_the_fermi_level_percent": {"Co 3d": 46, "Sc 3d": 14, "Zn 3d": 1, "the rest": 39}, "states_at_the_fermi_level_per_eV_per_atom_of_its_element": {"Sc 3d": 0.62, "Co 3d": 0.33, "Zn 3d": 0.007}}, "structure": {"cell": {"a": 4.832, "b": 8.382, "c": 8.443}, "sites": [["Sc", "2a", 0, 0, 0], ["Co", "4j", 0.5, 0, 0.237], ["Co", "8k", 0.25, 0.25, 0.25], ["Zn", "4g", 0, 0.3462, 0], ["Zn", "4h", 0, 0.3076, 0.5], ["Zn", "4i", 0, 0, 0.3313]], "relaxed_in": "r²SCAN", "starting_structure": "a calculated one from the Alexandria database"}, "ground_state": {"method": "r²SCAN", "program": "our DFT code", "energy_above_hull_meV_per_atom": 5, "magnetic_order": "ferromagnetic"}, "notes_on_the_results": {"notes": ["Within 1.5 eV of the Fermi level the density of states, per eV and atom and averaged over about 0.1 eV, is highest (1.12) at +1.15 eV. Within 1.5 eV of the Fermi level it is lowest (0.33) at −0.05 eV."]}, "run_times": {"this_property": ["Our DFT code, r²SCAN single point with density of states (13 atoms, 9×9×9 k-mesh, 16×16×16 k-mesh for the density of states, spin-polarised): 2.8 min on 16 vCPUs (AMD EPYC)."]}}